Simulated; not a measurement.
{"formula": "GeSeS", "space_group": "Pmm2", "property": "lattice thermal conductivity", "of": {"temperature_K": 600}, "method": {"name": "the phonons' Boltzmann equation with three-phonon, four-phonon and isotope scattering, and wave-like tunnelling between branches, on forces from r²SCAN+rVV10", "program": "The DFT code, phono3py 4.13 and FourPhonon 1.3, with our own scripts for the force constants", "known_error": "In our test of r²SCAN+rVV10 near 300 K on 14 crystals of layers or chains, and none of molecules, it was typically a factor of 1.4 from the measured value, and mostly too high."}, "notes": ["Se and S are ordered here on sites with like surroundings, over which a real sample may mix them at random. The conductivity is the ordered model's. Scattering by disorder is left out, so the disordered alloy's may be several times lower, above all where it mixes unlike masses.", "The conductivity is a mean over directions, for the perfect lattice as it is at 0 K, whether or not that survives to this temperature.", "Across weak bonds the value is the least sure: in three layered crystals, other random supercells moved it by 11 to 24%, and the ratio of the best direction to the worst by up to 37%.", "The strongest bonds set the cubic forces' share, which says little of a loosely held atom.", "The carriers' medians are weighted by the heat that each mode carries, and that of the free path needn't be the product of the other two. These medians follow whichever modes still carry the heat, so more scattering can raise them.", "The carriers' speed along a direction is only its part that way, and the figures that name no direction are of the mean.", "Branches are counted from the lowest at each wavevector.", "The phonons' mesh has 5,733 wavevectors, and a listed mode's share of the heat is that of all its equivalent wavevectors together. The modes nearest Γ also stand for the longer waves that the mesh misses, so their shares, and those of the lowest frequencies, depend on the mesh. The four-phonon rates are sampled at random, so the lifetime and share of a mode that is scattered mostly that way can be far off.", "Tunnelling between branches is in the conductivity, and is left out of the shares of the heat and of the medians.", "The grains' walls are taken to scatter every phonon. The values by axis within one grain include tunnelling.", "Wavevectors q are in the reciprocal axes of the conventional cell."], "caution": "Some of these results are doubtful; see the notes after them.", "values": {"conductivity_W_per_m_K": 7.8, "conductivity_by_axis_W_per_m_K": {"a": 13, "b": 9.8, "c": 0.51}, "isotopically_pure_conductivity_W_per_m_K": 8.0, "conductivity_in_100_nm_grains_W_per_m_K": 6.1, "conductivity_by_axis_within_one_100_nm_grain_W_per_m_K": {"a": 10, "b": 7.6, "c": 0.36}, "frequency_below_which_heat_is_carried_in_100_nm_grains_cm-1": {"50%": 72, "90%": 141}, "percent_of_heat_by_the_lowest_three_branches_in_100_nm_grains": 78, "lattice_thermal_diffusivity_mm2_per_s": 4.7, "isochoric_heat_capacity_MJ_per_m3_K": 1.67, "heat_carriers": {"median_free_path_nm": 16, "median_speed_km_per_s": 3.6, "median_lifetime_ps": 4.8, "percent_of_heat_capacity_that_carries_half_the_heat": 5.5}, "heat_carriers_along_the_best_direction": {"median_speed_km_per_s": 3.8, "median_lifetime_ps": 4.6, "percent_of_heat_capacity_that_carries_half_the_heat": 3.0}, "heat_carriers_along_the_worst_direction": {"median_speed_km_per_s": 1.2, "median_lifetime_ps": 12, "percent_of_heat_capacity_that_carries_half_the_heat": 0.19}, "frequency_below_which_heat_is_carried_cm-1": {"50%": 62, "90%": 131}, "percent_of_heat_by_frequency_cm-1": {"0 to 40": 26, "40 to 60": 23, "60 to 80": 15, "80 to 100": 12, "100 to 120": 9, "120 to 140": 6, "140 to 160": 4, "over 160": 5}, "percent_of_heat_by_branch": {"1": 22, "2": 32, "3": 27, "4": 12, "5": 5, "6": 0, "7 to 9": 2}, "modes_that_carry_the_most_heat": [{"branch": 2, "at": "q = (1/21, 1/21, 1/13)", "equivalent_wavevectors": 8, "frequency_cm-1": 25, "speed_km_per_s": 4.9, "lifetime_ps": 33, "percent_of_heat": 1.3}, {"branch": 3, "at": "q = (1/21, 1/21, 1/13)", "equivalent_wavevectors": 8, "frequency_cm-1": 27, "speed_km_per_s": 5.3, "lifetime_ps": 28, "percent_of_heat": 1.2}, {"branch": 2, "at": "q = (1/21, 1/21, 0)", "equivalent_wavevectors": 4, "frequency_cm-1": 24, "speed_km_per_s": 5.2, "lifetime_ps": 40, "percent_of_heat": 1.0}, {"branch": 3, "at": "q = (1/21, 0, 1/13)", "equivalent_wavevectors": 4, "frequency_cm-1": 27, "speed_km_per_s": 5.4, "lifetime_ps": 35, "percent_of_heat": 0.9}, {"branch": 3, "at": "q = (1/21, 1/21, 0)", "equivalent_wavevectors": 4, "frequency_cm-1": 26, "speed_km_per_s": 5.5, "lifetime_ps": 34, "percent_of_heat": 0.9}, {"branch": 3, "at": "q = (0, 1/21, 1/13)", "equivalent_wavevectors": 4, "frequency_cm-1": 25, "speed_km_per_s": 5.0, "lifetime_ps": 39, "percent_of_heat": 0.9}, {"branch": 3, "at": "q = (0, 1/21, 0)", "equivalent_wavevectors": 2, "frequency_cm-1": 24, "speed_km_per_s": 5.3, "lifetime_ps": 58, "percent_of_heat": 0.8}, {"branch": 3, "at": "q = (1/21, 0, 0)", "equivalent_wavevectors": 2, "frequency_cm-1": 26, "speed_km_per_s": 5.6, "lifetime_ps": 44, "percent_of_heat": 0.7}], "heat_capacity_weighted_anharmonic_linewidth_percent_of_frequency": 2.2, "cubic_forces_at_classical_thermal_displacements_percent_of_harmonic": 23, "four_phonon_percent_of_heat_carrying_phonons_scattering": 18, "tunnelling_percent_of_conductivity": 1}, "structure": {"cell": {"a": 3.516, "b": 3.622, "c": 5.722}, "sites": [["Ge", "1a", 0, 0, 0], ["Se", "1b", 0, 0.5, 0.265], ["S", "1c", 0.5, 0, 0.7538]], "relaxed_in": "r²SCAN+rVV10", "starting_structure": "a calculated one from the Alexandria database"}, "ground_state": {"method": "r²SCAN+rVV10", "program": "dft", "energy_above_hull_meV_per_atom": 50, "magnetic_order": "none"}, "notes_on_the_results": {"notes": ["The force constants were fitted to the forces in 162 randomly displaced supercells, without the long-range forces of Born charges, which couldn't be calculated.", "The conductivity would be 31% higher without four-phonon scattering, and 9% lower in the relaxation-time approximation.", "Our own correction for the longest sound waves, which phono3py's mesh samples poorly, gives 3% of the conductivity.", "By the fitted force constants, the lowest optical mode at Γ is 81 cm⁻¹, moving the atoms mostly along a, with 57% of its kinetic energy on Se, 31% on Ge and 12% on S; and the lowest mode of the waves that double the cell, at q = (0, 0, 1/2), is 23 cm⁻¹, moving the atoms mostly along a, with 54% of its kinetic energy on Se, 32% on Ge and 14% on S. Under 40 cm⁻¹ the fit can be off by tens of cm⁻¹, and can hide a weak instability. A mode can be low because its atoms are heavy, so these shares needn't show which atom is held most loosely.", "A separate calculation of its harmonic spectrum, by frozen waves, found no imaginary mode at its own wavevectors.", "The remaining notes are on the crystal's structure and ground state.", "The crystal's relaxation began in space group P1 with 3 atoms in the primitive cell, and ended within 0.03 Å of the higher symmetry of space group Pmm2.", "In r²SCAN+rVV10, a gap as narrow as this crystal's is often half the real one, or less."]}, "run_times": {"this_property": ["Drawing of randomly displaced supercells: 1 s on 4 vCPUs (AMD EPYC).", "r²SCAN+rVV10 single point, 166 runs: from 7 s (21 atoms, 36 k-points) to 42 s (30 atoms, 60 k-points) on 16 vCPUs, summing to 48 min.", "phono3py and FourPhonon, phonon Boltzmann transport with three-phonon scattering and randomly sampled four-phonon processes, after a fit of force constants to given forces (3 atoms, 5,733 three-phonon q-points): 6.1 min on 16 vCPUs (Intel Xeon).", "Together these used 14 vCPU-hours."]}}